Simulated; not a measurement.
{"formula": "ThRu2B2", "space_group": "Fddd", "property": "orbital make-up of the electronic states", "method": {"name": "r²SCAN, with Löwdin's projections of the states", "program": "our DFT code", "known_error": "In our tests on 61 crystals, our DFT code and VASP agreed within 0.05 eV on a centre and 1 point on a share nine times in ten, but another choice of orbitals often changes a share by 10 to 60% of itself, and typically moves a centre by 0.1 eV, or by 0.3 for an early metal's d and 0.7 for a metal's p."}, "notes": ["Our DFT code projects the states on free atoms' orbitals, made orthogonal by Löwdin's method, and our own script averages over energy, so counts and shares are approximate.", "A shell's centre is the mean energy of the middle 80% of its filled states, over all its element's atoms, and its marks are the means around their 10% and 90% points. Its count includes its share of the bonds, so a formally empty shell has one too.", "Energies are from the Fermi level, and states are counted down to −12 eV, or −17 for Th 6d and B 2p. A shell may have gaps between its marks, so its centre is a mean and needn't be a level. Weight in a distant band can pull a mark far out, and the centre too.", "Densities of states are of both spins, and are converged to about 5%, except beside narrow peaks and in dips. Those at the Fermi level are averaged over about 0.1 eV, so beside a steep edge they take in its tail.", "The rest of the states lies in shells that aren't named, such as most elements' outer s, or in no orbital, as between the atoms. Most metals' empty p shells aren't projected on, so their neighbours' counts and shares take in part of that weight.", "The d shell of Th is wide enough to take in part of the neighbours' states, so its weight in the filled states and at the Fermi level can be too high.", "The f shell of Th is empty in the free atom, so its count is mixed in from other states, and its weight in the filled states and at the Fermi level depends much on the projection.", "These states are calculated without spin–orbit coupling, which would split Th 5f and Th 6d."], "structure": {"origin_choice": 2, "cell": {"a": 6.532, "b": 9.023, "c": 10.087}, "sites": [["Th", "8a", 0.125, 0.125, 0.125], ["Ru", "16g", 0.125, 0.125, 0.4878], ["B", "16f", 0.125, 0.443, 0.125]], "relaxed_in": "r²SCAN", "starting_structure": "a calculated one from the Materials Project"}, "values": {"filled_shells": {"Th 6d": {"electrons_per_atom": 2.4, "centre_eV": -3.1, "lower_mark_eV": -7.3, "upper_mark_eV": -0.7}, "Th 5f": {"electrons_per_atom": 0.6, "centre_eV": -2.07, "lower_mark_eV": -5.3, "upper_mark_eV": -0.5}, "Ru 4d": {"electrons_per_atom": 7.2, "centre_eV": -3.07, "lower_mark_eV": -6.0, "upper_mark_eV": -1.1}, "B 2p": {"electrons_per_atom": 2.3, "centre_eV": -3.62, "lower_mark_eV": -5.4, "upper_mark_eV": -1.4}}, "states_at_the_fermi_level_per_eV_per_atom": 0.28, "mean_states_per_eV_per_atom_in_ranges_from_the_fermi_level": {"−1.5 to 0 eV": 0.57, "−0.3 to 0 eV": 0.27, "0 to 0.3 eV": 0.28, "0 to 1.5 eV": 0.49}, "shares_at_the_fermi_level_percent": {"Ru 4d": 41, "Th 6d": 27, "B 2p": 15, "Th 5f": 10, "the rest": 7}, "states_at_the_fermi_level_per_eV_per_atom_of_its_element": {"Th 6d": 0.38, "Th 5f": 0.13, "Ru 4d": 0.29, "B 2p": 0.1}}, "ground_state": {"method": "r²SCAN", "program": "our DFT code", "energy_above_hull_meV_per_atom": 0, "magnetic_order": "none"}, "notes_on_the_results": {"notes": ["Within 1.5 eV of the Fermi level the density of states, per eV and atom and averaged over about 0.1 eV, is highest (1.13) at −1.25 eV. Within 1.5 eV of the Fermi level it is lowest (0.27) at −0.15 eV."]}, "run_times": {"this_property": ["Our DFT code, r²SCAN single point with density of states (10 atoms, 8×8×8 k-mesh, 14×14×14 k-mesh for the density of states): 26 s on 16 vCPUs (AMD EPYC)."]}}